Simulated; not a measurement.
{"formula": "C14H10O6U", "space_group": "C2/m", "property": "large polarons", "method": {"name": "r²SCAN+rVV10, by Fröhlich's model and Feynman's solution of it, from the band masses, the Born charges and the vibrations at Γ, with the response to a field in r²SCAN", "program": "dft", "known_error": "In our tests on six simple semiconductors and halides, the electrons' coupling lay within 20% of the value that follows from measurements in five (listed by Devreese, arXiv:cond-mat/0004497) and was half of it in CuCl (whose measured phonon we took from memory), and holes, edges of d or f bands and compounds of Pb, Bi or Po weren't tested."}, "notes": ["Spin–orbit coupling is left out. Where an edge is made of the levels of U, other than s levels, it can change that carrier's mass severalfold, and the other values change with the mass.", "Masses are in electron masses, at the polar phonons' energy from each band edge, and α is the Fröhlich coupling. The model leaves out short-range forces, which can trap a carrier whatever its α.", "Here k is in the reciprocal vectors of the cell that is given.", "The remaining notes are on the crystal's structure and ground state.", "The gap in r²SCAN+rVV10 is typically 20 to 30% too narrow, by our tests.", "With spin–orbit coupling a gap in r²SCAN+rVV10 is usually too narrow, so it needn't be nearer the real one than the gap without."], "caution": "Some of these results are doubtful; see the notes after them.", "structure": {"cell": {"a": 7.046, "b": 17.527, "c": 5.348, "beta": 98.43}, "sites": [["U", "2a", 0, 0, 0], ["H", "4h", 0, 0.431, 0.5], ["H", "8j", 0.1347, 0.2186, 0.8842], ["H", "8j", 0.1372, 0.3608, 0.8844], ["C", "4h", 0, 0.1262, 0.5], ["C", "4h", 0, 0.2105, 0.5], ["C", "4h", 0, 0.3692, 0.5], ["C", "8j", 0.0762, 0.2504, 0.7173], ["C", "8j", 0.0772, 0.3295, 0.7167], ["O", "4i", 0.2492, 0, 0.1166], ["O", "8j", 0.0492, 0.0914, 0.707]], "relaxed_in": "r²SCAN+rVV10", "starting_structure": "a measured one from the Crystallography Open Database"}, "values": {"electron_frohlich_coupling": null, "electron_polaron_binding_meV": null, "electron_polaron_mass_m_e": null, "hole_frohlich_coupling": 3.13, "hole_polaron_binding_meV": 176, "hole_polaron_mass_m_e": 9.7, "mean_longitudinal_polar_phonon_meV": 53}, "ground_state": {"method": "r²SCAN+rVV10", "program": "dft", "energy_above_hull_meV_per_atom": 181, "magnetic_order": "none"}, "notes_on_the_results": {"notes": ["Those differ slightly, which adds to the error of any difference between the runs, and can by itself fail a check.", "ε∞ is 3.10 and ε₀ is 4.38, and 1/ε∞ − 1/ε₀, as a mean over directions, is 0.0910. The longitudinal polar modes that screen most lie between 22 and 188 meV. One mean stands for them only roughly.", "Electrons, at the zone-boundary point k = (0, 0, 0.5): by our interpolation, one of their bands is flat, or curves the other way, in some direction, so no mass is given, and the model isn't applied.", "Holes, at a point near k = (0.22, 0.83, −0.52): the conductivity mass is 3.1, and α uses ⟨√m⟩² = 4.2. Summed over the polar modes, α is 3.13, and with a mean phonon of 54 meV the length √(ħ/2mω) is 4.1 Å. The polaron is bound by 176 meV, and its mass is 9.7. With the band's anisotropy, the coupling adds to the polaron's mass, to first order, as α = 4.74 would in a round band. By direction and band, the masses run from about 1.3 to 250 or more, so one mass stands for them only roughly. So heavy a carrier, with so short a length, may really be a small polaron, which this model doesn't describe. The band is no ellipsoid, and by a rough estimate its warping could change the polaron's mass by a tenth to a fifth.", "Each band within 0.12 eV of an edge is calculated out to 0.4 Å⁻¹ from it, and interpolated smoothly between the calculated directions. The conductivity mass is from the carriers' mean squared speed in those bands, by Boltzmann's weights. Their kT is set to two fifths of the phonons' energy, so that a parabolic band's current would be carried at that energy.", "For the coupling and the range of masses, a band is taken as a parabola in each direction, which understates α and the polaron's mass where it flattens further out. Where it doesn't reach the phonons' energy, the parabola is fitted where it comes nearest to that, and is rough. In the coupling, a split-off band counts by its Boltzmann factor at 300 K, or is left out if it's over 0.04 eV away and flat in some direction. A polaron's mass is the conductivity mass times the factor that Feynman's whole solution gives for the ellipsoid that best fits its band.", "The lowest vibration at Γ, at 47 cm⁻¹, is too near zero to tell whether the crystal would distort.", "The remaining notes are on the crystal's structure and ground state.", "Its volume ends 7% smaller and its cell's a ends 8% shorter than in the measured structure from which it began. The calculation leaves out thermal and zero-point expansion."]}, "run_times": {"this_property": ["r²SCAN+rVV10 finite-difference Γ-point phonons with their ground state (31 atoms, 48 k-points): 32 min on 16 vCPUs (Intel Xeon).", "r²SCAN DFPT permittivity and Born charges with their ground state (31 atoms, 48 k-points, 96-point k-mesh for the field's response in a reduced basis, 256-point k-mesh for the sum of the electric susceptibility): 4.4 min on 16 vCPUs (AMD EPYC).", "r²SCAN+rVV10 single point with band energies, 6 runs (31 atoms, 32 k-points): from 8 s (bands at 1 k-point) to 18 s (bands at 51 k-points) on 16 vCPUs, summing to 78 s.", "r²SCAN+rVV10 single point with band energies (31 atoms, 32 k-points, bands at 393 k-points): 83 s on 16 vCPUs (Intel Xeon).", "Together these used 10 vCPU-hours."]}}